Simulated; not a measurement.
{"formula": "RbCa(CO3)F", "space_group": "P-62m", "property": "Pockels effect", "method": {"name": "r²SCAN perturbation theory for χ⁽²⁾, the Raman tensors, the Born charges and the vibrations at Γ, in a clamped cell at 0 K and at low optical frequency", "program": "The DFT code, with our own scripts for combining those by Veithen, Gonze and Ghosez's formula", "known_error": "In our tests on ten bulk crystals with gaps over 1.5 eV in r²SCAN, a main entry was typically 16% from the measured one and 0.6 to 1.3 times it, but three or four times off against films of AlN and GaN, and other entries were rougher."}, "notes": ["r is in Voigt's notation, with x along a and z along c. Symmetry gives the entries that aren't listed, and all change sign in the inverted crystal.", "Each largest value is over all polarisations of the light and directions of the field. The field's sense, which isn't given, is the one that makes r positive, and its parts' signs follow that.", "A field E changes the refractive index n by −n³rE/2.", "The remaining notes are on the crystal's structure and ground state.", "The gap in r²SCAN is typically 20 to 30% too narrow, by our tests."], "structure": {"cell": {"a": 9.163, "c": 4.433}, "sites": [["Rb", "3f", 0.2812, 0, 0], ["Ca", "3g", 0.6125, 0, 0.5], ["C", "1b", 0, 0, 0.5], ["C", "2d", "1/3", "2/3", 0.5], ["O", "3g", 0.8599, 0, 0.5], ["O", "6k", 0.2054, 0.516, 0.5], ["F", "3f", 0.6157, 0, 0]], "relaxed_in": "r²SCAN", "starting_structure": "a measured one from the Crystallography Open Database"}, "values": {"largest_r_pm_per_V": 2.12, "largest_n3r_pm_per_V": 8.14, "largest_n3r_over_the_permittivity_along_the_field_pm_per_V": 0.98, "of_the_largest_r": {"light_polarised": "along a", "field": "along a", "electrons_part_pm_per_V": 0.79, "ions_part_pm_per_V": 1.34, "clamped_permittivity_along_the_field": 8.28, "vibrations_that_give_most": [{"frequency_cm-1": 273, "part_pm_per_V": 0.71, "kinetic_energy": "65% on Ca and 29% on O"}, {"frequency_cm-1": 139, "part_pm_per_V": 0.25, "kinetic_energy": "63% on F, 16% on O and 12% on Ca"}, {"frequency_cm-1": 79, "part_pm_per_V": 0.22, "kinetic_energy": "91% on Rb"}]}, "r_pm_per_V": {"r11": -2.12}, "electrons_parts_pm_per_V": {"r11": -0.79}, "ions_parts_pm_per_V": {"r11": -1.34}, "refractive_indices_for_light_polarised": {"across c": 1.565, "along c": 1.456}}, "ground_state": {"method": "r²SCAN", "program": "dft", "energy_above_hull_meV_per_atom": 0, "magnetic_order": "none"}, "notes_on_the_results": {"notes": ["The electrons' response keeps r²SCAN's own gap, which is about 5.0 eV on its k-mesh, though a mesh can miss the band edges. The cell is clamped, as above its acoustic resonances, so the part that a piezoelectric strain adds is left out.", "The product n³r is largest for about the same light and field as r.", "The ratio of n³r to the clamped permittivity along the field is largest for about the same light and field as r."]}, "run_times": {"this_property": ["r²SCAN DFPT Raman tensors and χ⁽²⁾ with their ground state (21 atoms, 16 k-points, 45-point k-mesh for the density and further k-points of its own for the field's response): 58 s on 16 vCPUs (Intel Xeon).", "r²SCAN DFPT Γ-point phonons, permittivity and Born charges with their ground state (21 atoms, 45 k-points, further k-points of its own for the field's response): 40 s on 16 vCPUs (AMD EPYC).", "Together these used 26 vCPU-minutes."]}}